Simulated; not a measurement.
{"formula": "Sc8Ga2Bi", "space_group": "C2/m", "property": "plasma frequency and Fermi velocity", "method": {"name": "r²SCAN", "program": "The DFT code and BoltzTraP2 26.3.1", "known_error": "In our tests on 28 metals, its plasma frequencies missed the measured ones by 13% in the median and were mostly too high, most of all in the magnets Fe and FeSn, at 1.7 and 2.6 times the measured."}, "notes": ["BoltzTraP2 interpolated the bands from 2482 irreducible k-points. The sums over the Fermi surface are at 300 K, without spin–orbit coupling. The plasma frequency is Drude's, unscreened. All electrons are taken to have one mean free path λ, which isn't calculated. Correlations that make electrons heavier are left out.", "These are the figures of the magnetic order that is given, and can change much with that order."], "caution": "The crystal's structure or ground state is in some doubt; see the notes after the results.", "structure": {"cell": {"a": 15.788, "b": 4.516, "c": 7.537, "beta": 114.61}, "sites": [["Sc", "4i", 0.0996, 0, 0.4669], ["Sc", "4i", 0.1816, 0, 0.9304], ["Sc", "4i", 0.3317, 0, 0.753], ["Sc", "4i", 0.4559, 0, 0.2651], ["Ga", "4i", 0.2916, 0, 0.3347], ["Bi", "2a", 0, 0, 0]], "relaxed_in": "r²SCAN", "starting_structure": "a calculated one from the Alexandria database"}, "values": {"plasma_frequency_eV": 1.14, "rms_fermi_velocity_1e5_m_per_s": 1.2, "resistivity_times_mean_free_path_1e-16_ohm_m2": 49.5, "lowest_plasma_frequency_eV": 0.93, "highest_plasma_frequency_eV": 1.25, "resistivity_times_mean_free_path_along_best_axis_1e-16_ohm_m2": 42.2, "resistivity_times_mean_free_path_along_worst_axis_1e-16_ohm_m2": 69.3}, "ground_state": {"method": "r²SCAN", "program": "dft", "energy_above_hull_meV_per_atom": 76, "magnetic_order": "antiferromagnetic", "kind_of_order_is_decided_in_this_method": false}, "notes_on_the_results": {"notes": ["The plasma frequency is 1.25 eV along b, 1.22 at 3° from a and 0.93 at 3° from the normal to the ab plane, with a root mean square of 1.14. On their own k-mesh, these sums have 0.77 states per eV and atom at the Fermi level.", "The resistivity times λ is 42.2 × 10⁻¹⁶ Ω m² along b, 44.5 at 3° from a and 69.3 at 3° from the normal to the ab plane, with a harmonic mean of 49.5.", "The remaining notes are on the crystal's structure and ground state.", "The magnetic order is undecided, since the lowest states are too close to rank with confidence. DFT often gives a metal weak moments that the real one lacks, so this one's may not be real."]}, "run_times": {"this_property": ["r²SCAN single point with band energies, 14 runs (22 atoms, 216 k-points, spin-polarised): from 69 s (bands at 53 k-points) to 3.8 min (bands at 320 k-points) on 16 vCPUs (AMD EPYC), summing to 40 min.", "BoltzTraP2, band interpolation and Boltzmann transport, 5 runs (22 atoms, 26 bands): from 4 s (53 irreducible k-points) to 32 s (2,482 irreducible k-points) on 4 vCPUs, summing to 52 s.", "Together these used 11 vCPU-hours."]}}